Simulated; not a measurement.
{"formula": "La3Au3Bi4", "space_group": "I-43d", "property": "spin–orbit splittings at the band edges", "method": {"name": "r²SCAN with spin–orbit coupling", "program": "dft", "known_error": "In our tests on 11 semiconductors with no atom heavier than tellurium, r²SCAN's split-off energies were typically 5% under the measured ones (in Carrier and Wei, arXiv:cond-mat/0403409), while its gaps are usually too narrow, and its spin splittings have had only one test against measurement (Sakano et al., arXiv:1205.3005)."}, "notes": ["The bands, and so the gap, were made self-consistent with spin–orbit coupling, with no atom moved.", "Coordinates of k are in the reciprocal axes of the conventional cell.", "The remaining notes are on the crystal's structure and ground state.", "The ground state's band edges weren't searched for again with spin–orbit coupling, so its gap with that may be too wide. The ground state's two gaps alone don't show whether spin–orbit coupling has inverted the bands.", "Without spin–orbit coupling, the gap in r²SCAN+rVV10 of a compound of Pb, Bi or Po can be far wider than the real one, as it is in PbTe and Bi₂Te₃.", "With spin–orbit coupling a gap in r²SCAN+rVV10 is usually too narrow, unless the bands are inverted, so it needn't be nearer the real one than the gap without."], "caution": "Some of these results are doubtful; see the notes after them.", "structure": {"cell": {"a": 10.334}, "sites": [["La", "12a", 0.375, 0, 0.25], ["Au", "12b", 0.875, 0, 0.25], ["Bi", "16c", 0.0874, 0.0874, 0.0874]], "relaxed_in": "r²SCAN+rVV10", "starting_structure": "a calculated one from the Materials Project"}, "values": {"r²SCAN_gap_without_the_coupling_eV": 0.6, "r²SCAN_gap_with_the_coupling_eV": 0.37, "valence_top_at": "near k = (0.35, 0.04, 0.02)", "conduction_bottom_at": "near k = (0.58, 0, 0)", "valence_spin_splitting_meV": 23, "conduction_spin_splitting_meV": 0}, "ground_state": {"method": "r²SCAN+rVV10", "program": "dft", "energy_above_hull_meV_per_atom": 0, "magnetic_order": "none"}, "notes_on_the_results": {"notes": ["In so narrow a gap the coupling may have inverted the bands, which this calculation doesn't check.", "Without the coupling, neither edge is a threefold level that lies clear of the other bands, so no split-off energy is given.", "Spins at the valence edge: the band's two branches lie 23 meV apart. The edge is a valley away from the k-points at which time reversal makes them meet, so it has no linear coefficient.", "Spins at the conduction edge: the band's two branches lie within 1 meV of each other. The edge is a valley away from the k-points at which time reversal makes them meet, so it has no linear coefficient."]}, "run_times": {"this_property": ["r²SCAN single point, 2 runs (20 atoms): 20 s (3×3×3 k-mesh) and 44 s (5×5×5 k-mesh) on 4 vCPUs (AMD EPYC).", "r²SCAN single point with band energies, 2 runs (20 atoms, 4×4×4 k-mesh): 18 s (bands at 20 k-points) and 32 s (bands at 28 k-points) on 16 vCPUs (AMD EPYC).", "r²SCAN single point with band energies (20 atoms, 4×4×4 k-mesh, bands at 12 k-points): 56 s on 4 vCPUs (AMD EPYC).", "r²SCAN+SOC single point with band energies (20 atoms, 3×3×3 k-mesh, with a search for the band edges over many further k-points): 2.1 min on 16 vCPUs (AMD EPYC).", "Together these used 54 vCPU-minutes."]}}